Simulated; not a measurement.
{"formula": "LaAuSb", "space_group": "P3m1", "property": "Mössbauer parameters", "of": {"nucleus": "121Sb"}, "method": {"name": "r²SCAN+rVV10", "program": "dft", "known_error": "In our tests its isomer shifts missed 16 measured ones by 0.5 mm/s on average, and its quadrupole couplings missed 83 measured ones of various elements, three of them Sb's, by 10% in the median."}, "notes": ["The parameters are for atoms at rest. Velocities are for the γ ray of 37.13 keV. The coupling is eQVzz, for the ground level's tabulated quadrupole moment Q of −543 mb (Stone, IAEA, INDC(NDS)-0833, 2021).", "The isomer shift is against InSb, from the density at the nucleus by a straight line that is fitted to the measured shifts of 16 sites. In our tests that line put InSb itself at +0.47 mm/s, and not at zero. How well it ranks similar crystals hasn't been tested.", "Spin–orbit coupling is left out, which can move the gradients at and beside Au and Sb. In our tests it moved some heavy elements' by next to nothing, and Bi's in Bi₂Se₃ by over half."], "structure": {"cell": {"a": 4.582, "c": 4.42}, "sites": [["La", "1a", 0, 0, 0], ["Au", "1b", "1/3", "2/3", 0.3954], ["Sb", "1c", "2/3", "1/3", 0.5363]], "relaxed_in": "r²SCAN+rVV10", "starting_structure": "a calculated one from the Alexandria database"}, "values": {"sites": {"Sb": {"isomer_shift_mm_per_s": 1.33, "quadrupole_coupling_mm_per_s": 4.73, "Vzz_1e21_V_per_m2": -10.8, "asymmetry": 0, "Vzz_axis": "along c"}}}, "ground_state": {"method": "r²SCAN+rVV10", "program": "dft", "energy_above_hull_meV_per_atom": 66, "magnetic_order": "none"}, "notes_on_the_results": {"notes": ["By Löwdin's projections, Sb's valence shell holds 1.59 s and 3.82 p electrons, of which the p orbital along the axis of Vzz holds 1.32 electrons, and the two across it 1.25 each on average. These counts move charge from anions to cations, so they compare only between sites with like neighbours, and to about 0.03 electron. In our tests an imbalance of under 0.2 electron followed the gradient poorly. In a few test crystals an s electron was worth about −19 mm/s of shift, and a p electron +1.", "The remaining notes are on the crystal's structure and ground state.", "Another structure of this formula, a measured one (COD 4123309) in space group P6_3/mmc, lies 62 meV per atom below the crystal."]}, "run_times": {"this_property": ["r²SCAN+rVV10 single point with electric field gradients, 2 runs (3 atoms): 14 s (4,860 k-points) and 37 s (14,700 k-points) on 16 vCPUs (Intel Xeon).", "r²SCAN+rVV10 single point (3 atoms, 15×15×15 k-mesh): 45 s on 4 vCPUs (Intel Xeon).", "Together these used 17 vCPU-minutes."]}}